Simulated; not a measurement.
{"formula": "Ba3In2(HPO3)6", "space_group": "R-3", "property": "spin–orbit splittings at the band edges", "method": {"name": "r²SCAN with spin–orbit coupling", "program": "dft", "known_error": "In our tests on 11 semiconductors with no atom heavier than tellurium, r²SCAN's split-off energies were typically 5% under the measured ones (in Carrier and Wei, arXiv:cond-mat/0403409), while its gaps are usually too narrow, and its spin splittings have had only one test against measurement (Sakano et al., arXiv:1205.3005)."}, "notes": ["The bands, and so the gap, were made self-consistent with spin–orbit coupling, with no atom moved.", "The crystal has an inversion, which with time reversal keeps every level twofold, so no band's spins are split.", "Coordinates of k are in the reciprocal axes of the conventional cell.", "The remaining notes are on the crystal's structure and ground state.", "The gap in r²SCAN is typically 20 to 30% too narrow, by our tests."], "structure": {"cell": {"a": 16.013, "c": 13.426}, "sites": [["Ba", "18f", 0.0095, 0.2599, 0.9167], ["In", "3a", 0, 0, 0], ["In", "9e", 0.5, 0, 0], ["H", "18f", 0.0295, 0.8729, 0.576], ["H", "18f", 0.0362, 0.9377, 0.7707], ["P", "18f", 0.017, 0.1501, 0.1787], ["P", "18f", 0.0543, 0.8018, 0.5571], ["O", "18f", 0.014, 0.52, 0.2778], ["O", "18f", 0.0295, 0.2946, 0.402], ["O", "18f", 0.0506, 0.812, 0.8429], ["O", "18f", 0.0565, 0.1297, 0.0822], ["O", "18f", 0.056, 0.7923, 0.4437], ["O", "18f", 0.1059, 0.2098, 0.2436]], "relaxed_in": "r²SCAN", "starting_structure": "a measured one from the Crystallography Open Database"}, "values": {"r²SCAN_gap_without_the_coupling_eV": 5.83, "r²SCAN_gap_with_the_coupling_eV": 5.83, "valence_top_at": "zone-boundary point k = (0, 1, 0.5)", "conduction_bottom_at": "Γ", "valence_spin_splitting_meV": 0, "valence_spin_splitting_coefficient_α_eV_Å": 0, "conduction_spin_splitting_meV": 0, "conduction_spin_splitting_coefficient_α_eV_Å": 0}, "ground_state": {"method": "r²SCAN", "program": "dft", "energy_above_hull_meV_per_atom": 0, "magnetic_order": "none"}, "notes_on_the_results": {"notes": ["Without the coupling, neither edge is a threefold level that lies clear of the other bands, so no split-off energy is given."]}, "run_times": {"this_property": ["r²SCAN+SOC single point with band energies (70 atoms, 3×3×3 k-mesh, with a search for the band edges over many further k-points): 67 s on 16 vCPUs (AMD EPYC)."]}}